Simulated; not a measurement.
{"formula": "WN2", "space_group": "Fd-3m", "property": "point defect", "of": {"defect": "Mo on W's site"}, "method": {"name": "r²SCAN supercell at one k-point, searched from several starting structures in PBEsol, relaxed in VASP, given its energies by single points in our DFT code, corrected for its size, and set against HSE06's band edges", "program": "VASP 6.6.1 for the supercells' structures, with our DFT code for their energies, our DFT code for the band edges and the permittivity, and pydefect 0.10.1 for the correction", "known_error": "Twenty-nine levels of Ti to Cu, nearly all in tetrahedral semiconductors, were 0.2 eV from measured ones on average, but both in gaps of over 3.5 eV were 0.8 too high; formation energies were 0.5 eV off for Schottky and Frenkel pairs, nearly all in halides, and a like calculation of neutral oxygen vacancies was 0.8 eV off; those tests had no 4d or 5d guest. All those tests but the oxygen vacancies' had VASP's energies for the supercells, and not our DFT code's. The cells weren't relaxed again in our DFT code, which would usually change the energies only slightly."}, "notes": ["Where Mo has a partly filled d or f shell, its levels are less sure, since r²SCAN misplaces such a shell.", "An electron that might trap itself beside it wasn't sought. Only the nearest neighbours are listed, so longer bonds may be left out."], "caution": "Some of these results are doubtful; see the notes after them.", "values": {"host_band_gap_eV": 1.38, "stable_charges": [0], "transition_levels": [], "formation_energy_with_fermi_level_at_valence_band_top_eV": {"0": 0.51}, "formation_energy_with_fermi_level_in_mid_gap_eV": 0.51, "growth_for_these_energies": {"chemical_potentials_from_elements_at_0_K_eV": {"Mo": -1.31, "W": -1.4}, "in_equilibrium_with": ["the phases into which the crystal would decompose, in its place", "solid W₂N₃ from the Materials Project", "solid Mo₅N₆ (structure by analogy)"]}}, "structure": {"origin_choice": 2, "cell": {"a": 8.504}, "sites": [["W", "8a", 0.125, 0.125, 0.125], ["N", "16c", 0, 0, 0]], "relaxed_in": "r²SCAN", "starting_structure": "a calculated one from the Materials Project"}, "ground_state": {"method": "r²SCAN", "program": "our DFT code", "energy_above_hull_meV_per_atom": 166, "magnetic_order": "none"}, "notes_on_the_results": {"notes": ["Charges from +2 to −2 were calculated, in a supercell of 48 atoms whose images lie 12.0 Å apart. There, at one mean-value k-point, away from Γ, VASP relaxed 16 defect structures with PBEsol, and then, with r²SCAN, the best at each charge that the defect held. A relaxation stops, often at its first step in the second functional, once it is predicted to gain under 4 meV more in the first or 8 meV in the second, and that gain is counted. One that runs out of steps may have up to 50 meV left. The size correction (after Kumagai and Oba) uses a static permittivity of 24.", "Aligned by the mean electrostatic potential, HSE06's valence-band top lies 0.37 eV below r²SCAN's, and its conduction-band bottom 0.14 eV above r²SCAN's, whose gap is 0.87 eV with the supercell's settings. These values leave out spin–orbit coupling, which narrows the ground state's gap by 0.05 eV. Unless it is said below, a deep level stays put while those edges move, so its depth changes by that edge's shift.", "The formation energies and levels are from single points in our DFT code with r²SCAN, at the same k-point, on the structures that VASP relaxed: the perfect cell's and the defect's at charges of +2, +1 and 0. The elements' energies are our DFT code's too, as the chemical potentials are. The structures, the spins and the orbitals that decide which states count are VASP's. So are r²SCAN's own gap and band edges above.", "The defect is neutral at every Fermi level, with no level in the gap.", "At a charge of 0, it has 4 N at 1.83 Å, where W had 4 N at 1.84 Å.", "By these energies the crystal can't form from N₂ at 1000 K and 1 bar (−1.03 eV for N), so, of the growths that its competing phases allow, the one that needs the least of that gas is taken, whether or not it is the best. These energies put the crystal 163 meV per atom above its competing phases of other formulas, so it is taken as level with them, which narrows the chemical potentials' range or fixes them.", "With the Fermi level at the valence-band top, the formation energy is 2.44 eV at a charge of +2 and 3.02 eV at +1. By these runs those charges are never stable, and in a larger cell the defect may not keep them.", "No growth is in equilibrium with so unstable a crystal. Its own atoms' chemical potentials are on average 0.16 eV higher than those that are used, and one element's may be many times that, which would shift the formation energies, but not the levels.", "The remaining notes are on the crystal's structure and ground state.", "The crystal's relaxation moved far from the starting structure.", "The crystal's relaxation began in space group I-42d with 6 atoms in the primitive cell, and ended within 0.03 Å of the higher symmetry of space group Fd-3m.", "Another structure of this formula, one from the Materials Project in space group P6_3/mmc, lies 59 meV per atom below the crystal.", "At its size, the gap in r²SCAN is typically 20 to 40% too narrow, by our tests, and can be under half the real one."]}, "run_times": {"this_property": ["Our DFT code, r²SCAN single point (6 atoms, 6×6×6 k-mesh): 8 s on 4 vCPUs (AMD EPYC).", "Our DFT code, HSE06 single point with band energies (6 atoms, 5×5×5 k-mesh, bands at 1 k-point): 33 s on 16 vCPUs (AMD EPYC).", "Our DFT code, HSE06 single point (6 atoms, 5×5×5 k-mesh): 28 s on 16 vCPUs (AMD EPYC).", "Our DFT code, r²SCAN single point with band energies (6 atoms, 5×5×5 k-mesh, bands at 4 k-points): 5 s on 4 vCPUs (AMD EPYC).", "Our DFT code, r²SCAN DFPT Γ-point phonons, permittivity and Born charges with their ground state (6 atoms, 5×5×5 k-mesh, 8×8×8 k-mesh for the density and further k-points of its own for the field's response): 36 s on 16 vCPUs (AMD EPYC).", "pydefect, finite-size charge corrections, 15 runs: 2 to 3 s each on 4 vCPUs, summing to 33 s.", "Our DFT code, r²SCAN single point, 4 runs (48 atoms, 1 k-point): from 15 s (charged cell) to 43 s on 4 vCPUs (Intel Xeon), summing to 1.8 min.", "Its runs, timed or not, include those on the perfect crystal, and any on an element, but not those behind its hull of competing phases."]}}